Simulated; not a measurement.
{"formula": "TlPbI3", "space_group": "Cmcm", "property": "relaxed structure and ground state", "method": {"name": "SCAN", "program": "VASP 6.6.1", "in_general": "The crystal is relaxed with density functional theory in VASP, a plane-wave PAW code, using SCAN, a meta-GGA functional, with spin. DFT starts from a learned potential's guess (PET-MAD or PET-OMat) where that lies near the starting structure, and from the starting structure too where the guess goes far. A few collinear magnetic orders are tried wherever a moment survives, and the relaxation keeps the starting symmetry unless such an order lowers it. All this is at 0 K, for perfectly ordered crystals, without zero-point energy, spin–orbit coupling, a Hubbard U or long-range dispersion forces. VASP gives the energies, forces and stresses, and our own optimiser moves the atoms and the cell, with the stress corrected for the finite cutoff.", "caveats": ["Spin–orbit coupling, which is left out, may narrow this gap. In our tests on 186 insulators with lead, pooled over methods from PBE and r²SCAN to hybrids and G₀W₀, it took 0.3 eV off the gap in the median, and up to 1.4."]}, "values": {"volume_Å3_per_atom": 41.54, "density_g_per_cm3": 6.33, "formation_energy_eV_per_atom": -0.67, "band_gap_eV": 2.38, "least_direct_gap_eV": 2.38, "magnetic_order": "none"}, "structure": {"cell": {"a": 4.634, "b": 15.124, "c": 11.855}, "sites": [["Tl", "4c", 0, 0.2488, 0.25], ["Pb", "4a", 0, 0, 0], ["I", "4c", 0, 0.9188, 0.25], ["I", "8f", 0, 0.3576, 0.558]], "relaxed_in": "SCAN", "starting_structure": "a measured one from the Crystallography Open Database", "before_relaxation": {"space_group": "Cmcm", "cell": {"a": 4.625, "b": 14.885, "c": 11.857}, "sites": [["Tl", "4c", 0, 0.2489, 0.25], ["Pb", "4a", 0, 0, 0], ["I", "4c", 0, 0.9224, 0.25], ["I", "8f", 0, 0.3564, 0.5565]]}}, "measured": ["Measured at an unlisted temperature: a = 4.625 Å, b = 14.885 Å and c = 11.857 Å (Zeitschrift für Naturforschung B 32, 975, 1977; COD 7221381). The relaxed volume is 1.8% larger. In the measured cell, the relaxed fractional coordinates put every atom within 0.06 Å of its measured place."], "notes_on_the_results": {"notes": ["Relaxed TlPbI₃: space group Cmcm, 10 atoms in the primitive cell, 41.54 Å³ per atom, 6.33 g/cm³", "Neighbours: Tl has 8 I (2 at 3.46, 4 at 3.62 and 2 at 4.01 Å). Pb has 6 I (2 at 3.21 and 4 at 3.24 Å) [PbI₆ octahedron, angles 87 to 93°]. I1 has 2 Pb at 3.21 Å and 2 Tl at 3.46 Å. I2 has 2 Pb at 3.24 Å (91° apart) and 3 Tl (2 at 3.62 and 1 at 4.01 Å).", "Formation energy: −0.670 eV per atom, from hcp Tl (space group P6_3/mmc), fcc Pb (space group Fm-3m) and solid I₂ (space group Cmce).", "Magnetism: no moments survive from a start with parallel spins.", "Band gap (SCAN): 2.38 eV, direct, at the zone-boundary point k = (0, 1, 0). Spin–orbit coupling, which is left out, may narrow this gap. In our tests on 186 insulators with lead, pooled over methods from PBE and r²SCAN to hybrids and G₀W₀, it took 0.3 eV off the gap in the median, and up to 1.4. Here k is in the reciprocal axes of the conventional cell."]}, "run_times": {"this_calculation": ["VASP, SCAN single point (10 atoms, 12 k-points, spin-polarised, light settings): 5.0 min on 4 vCPUs (AMD EPYC).", "The learned potential PET-OMat, finite-difference Hessian to precondition DFT's relaxation, 2 runs (10 atoms): 8 to 9 s each on 4 vCPUs.", "VASP, SCAN relaxation (10 atoms, 12 k-points, 4 steps): 7.2 min on 4 vCPUs (AMD EPYC).", "VASP, SCAN relaxation (10 atoms, 81 k-points, 3 steps): 5.6 min on 16 vCPUs (AMD EPYC).", "VASP, SCAN single point with band energies (10 atoms, 24 k-points, bands at 55 k-points): 12 min on 4 vCPUs (AMD EPYC).", "Together these used 3.2 vCPU-hours."]}}